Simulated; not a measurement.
{"formula": "Ba3Fe2ZrO9", "space_group": "P-3m1", "property": "electric field gradients and quadrupole couplings", "method": {"name": "r²SCAN+U (U = 2.5 eV on Fe)", "program": "dft", "known_error": "In our tests on 74 crystals, none a known magnet or with a U, 83 quadrupole couplings lay typically 10% from the measured ones, but small ones can be far off, and in four salts with nearly degenerate d orbitals Fe's Mössbauer splittings were mostly 1.6 to 3 times too large."}, "notes": ["The gradients are for atoms at rest. Vzz is the tensor's principal value of largest size. A coupling is the size of eQVzz/h, for the isotope's tabulated quadrupole moment Q (Stone, IAEA, INDC(NDS)-0833, 2021). A site's number counts its element's sites in the structure's order.", "The gradients are those of the magnetic state, whose order, uneven filling of the orbitals or slight distortion can give a site a gradient or an asymmetry that the structure's symmetry forbids. Where it makes a site's atoms differ, the largest is given. An NQR line leaves out the hyperfine field of that order, which would split it.", "The remaining notes are on the crystal's structure and ground state.", "r²SCAN+U can choose the wrong magnetic order, or give one to a crystal that really has none."], "caution": "Some of these results are doubtful; see the notes after them.", "structure": {"cell": {"a": 5.709, "c": 6.993}, "sites": [["Ba", "1a", 0, 0, 0], ["Ba", "2d", "1/3", "2/3", 0.3249], ["Fe", "2d", "1/3", "2/3", 0.8351], ["Zr", "1b", 0, 0, 0.5], ["O", "3e", 0.5, 0, 0], ["O", "6i", 0.1718, 0.8282, 0.6742]], "relaxed_in": "r²SCAN+U (U = 2.5 eV on Fe)", "starting_structure": "a calculated one from the Alexandria database"}, "values": {"sites": {"Ba1": {"Vzz_1e21_V_per_m2": 1.68, "asymmetry": 0.0, "isotope": "137Ba", "quadrupole_coupling_size_MHz": 9.6, "highest_NQR_line_MHz": 4.8}, "Ba2": {"Vzz_1e21_V_per_m2": -0.66, "asymmetry": 0.0, "isotope": "137Ba", "quadrupole_coupling_size_MHz": 3.74, "highest_NQR_line_MHz": 1.87}, "Fe": {"Vzz_1e21_V_per_m2": 0.29, "asymmetry": 0.0}, "Zr": {"Vzz_1e21_V_per_m2": -0.92, "asymmetry": 0.0, "isotope": "91Zr", "quadrupole_coupling_size_MHz": 3.93, "highest_NQR_line_MHz": 1.18}, "O1": {"Vzz_1e21_V_per_m2": 15.6, "asymmetry": 0.02, "Vzz_axis": "towards a neighbouring Fe", "isotope": "17O", "quadrupole_coupling_size_MHz": 9.64, "highest_NQR_line_MHz": 2.89}, "O2": {"Vzz_1e21_V_per_m2": 6.48, "asymmetry": 0.0, "Vzz_axis": "along its bonds to Fe and Zr", "isotope": "17O", "quadrupole_coupling_size_MHz": 4.01, "highest_NQR_line_MHz": 1.2}}}, "ground_state": {"method": "r²SCAN+U", "program": "dft", "energy_above_hull_meV_per_atom": 41, "magnetic_order": "ferromagnetic"}, "notes_on_the_results": {"notes": ["By Löwdin's projections, O1's p orbital along the axis of Vzz holds 1.43 electrons, and the two across it 1.76 each on average; O2's p orbital along the axis of Vzz holds 1.56 electrons, and the two across it 1.71 each on average. These counts move charge from anions to cations, so they compare only between sites with like neighbours, and to about 0.03 electron. In our tests such counts followed large changes of a gradient, but not always those of about 10%.", "At Ba1, Ba2, Fe and Zr, a coarser mesh of k-points may change the gradient by up to a quarter, or by 0.04 × 10²¹ V/m² where it is small.", "The remaining notes are on the crystal's structure and ground state.", "The Fe ions lie on a symmetry axis and, by a rough count from the net moment, may have their d level partly filled, and no run started from a Jahn–Teller distortion that alternates from ion to ion. So r²SCAN+U could have missed a gap that needs such a distortion, or an order of the orbitals or charges.", "The electrons with a U may settle in several states, and this is the lowest that a search found in this cell.", "The crystal comes out as a metal with its U, which suits insulators: a U favours moments, and an order of charges or orbitals that would open a gap can be missed."]}, "run_times": {"this_property": ["r²SCAN+U single point with electric field gradients, 2 runs (15 atoms, spin-polarised): 26 s (525 k-points) and 35 s (972 k-points) on 16 vCPUs (AMD EPYC).", "r²SCAN+U single point (15 atoms, 486 k-points, spin-polarised): 28 s on 16 vCPUs (AMD EPYC).", "Together these used 24 vCPU-minutes."]}}